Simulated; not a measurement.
{"formula": "Ca4Zn3Ge", "space_group": "R-3m", "property": "optical response and colour of a metal", "method": {"name": "r²SCAN", "program": "dft", "known_error": "In our tests on 21 metals, its reflectance near 633 nm missed the measured one by 4 percentage points in the median, but by 19 to 28 in copper, TiN and AuAl₂, and in an earlier test by 38 in VN."}, "notes": ["The spectrum is that of independent particles, without local fields or spin–orbit coupling. The free electrons' damping isn't calculated, but taken as 0.1 eV. The transitions between bands are smeared by 0.1 eV, and their lifetimes, which would smooth peaks and dips, are left out.", "A reflectance is a flat surface's at normal incidence, and the colour is that of its mirror reflection in daylight. They and ε are means over polarisations. The film is free-standing and has that mean ε, and the sunlight is AM1.5G. The sphere is far smaller than the wavelength, and a value for a range is a mean over photon energy.", "The lowest plasmon is taken as the first energy at which ε₁ rises through zero with an ε₂ under 2, or under 5 if that zero is sharp. The strongest peak of energy loss can lie far higher. Over 8 eV ε₁ often grazes zero, so the plasmon can be many eV wide, and another zero could have counted. Its energy hasn't been tested against measurement."], "structure": {"cell": {"a": 5.131, "c": 25.344}, "sites": [["Ca", "6c", 0, 0, 0.1272], ["Ca", "6c", 0, 0, 0.3776], ["Zn", "3a", 0, 0, 0], ["Zn", "6c", 0, 0, 0.2564], ["Ge", "3b", 0, 0, 0.5]], "relaxed_in": "r²SCAN", "starting_structure": "a calculated one from the Alexandria database"}, "values": {"unscreened_plasma_energy_of_free_electrons_eV": 4.74, "least_unscreened_plasma_energy_over_polarisations_eV": 4.57, "polarisation_of_plasmon_and_onset": "none, as they are those of the mean ε", "lowest_plasmon_eV": 12.07, "interband_onset_eV": null, "reflectance_percent": {"450 nm": 54, "550 nm": 56, "633 nm": 58, "650 nm": 58}, "permittivity_at_633_nm": {"ε1": -5.7, "ε2": 13}, "interband_ε2": {"0.5 eV": 52, "0.75 eV": 24, "1 eV": 12, "1.25 eV": 11, "1.5 eV": 16, "2 eV": 13, "3 eV": 7.3, "5 eV": 3.6}, "plasmonic_quality_−ε1/ε2_at_633_nm": 0.44, "colour_CIELAB": {"L*": 80, "a*": 0, "b*": 2, "C*": 2}, "sunlight_absorbed_by_an_opaque_piece_percent": 36, "daylight_through_a_10_nm_film_percent": 34, "width_of_hyperbolic_range_eV": 0.0, "absorption_of_a_small_sphere_in_water_um2_per_um3": {"400 to 700 nm": 27, "700 to 1350 nm": 7.7}, "mean_interband_ε2_from_800_to_2500_nm": 19}, "ground_state": {"method": "r²SCAN", "program": "dft", "energy_above_hull_meV_per_atom": 99, "magnetic_order": "none"}, "notes_on_the_results": {"notes": ["The free electrons' plasma energy is 4.74 eV (4.8 across c and 4.6 along c). With the transitions between bands, the lowest plasmon lies at 12.07 eV, where the mean ε₁ rises through zero and ε₂, with the free electrons' part, is 0.27.", "Up to 8 eV, the mean ε₂ of the transitions between bands has local peaks of 16 at 1.6 eV, 5.2 at 5.4 eV and 2.8 at 7.4 eV. It is already over 1 at 0.3 eV, the lowest energy that is looked at, so no onset is given. A clear window, in which it stays under 1 just above the plasmon, is looked for only where the plasmon lies under 5 eV.", "At 633 nm, depending on the polarisation, it reflects 59% across c and 56% along c, a contrast of 3 points.", "Between 0.5 and 5 eV, a small sphere of it in water absorbs with its most prominent peak at 4.68 eV, where its cross-section for each volume is 111 μm² per μm³ and ε is −1.9 + 3.8i. The sphere's plasmon needs ε₁ near −3.5 and a small ε₂."]}, "run_times": {"this_property": ["r²SCAN single point with independent-particle optics (8 atoms, 338 k-points, 169-point k-mesh for the optics, 120 bands, k·p interpolation between the k-points): 56 s on 4 vCPUs (Intel Xeon)."]}}